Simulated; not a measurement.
{"title": "Co-reactant's ligand exchange, on α-cristobalite SiO₂(101) with 4.9 single silanols per nm²: first Zr(NEtMe)₄ binds at O–H and loses NEtMe as HNEtMe; and in this step NH₃ replaces the grafted group's NEtMe with NH₂, releasing HNEtMe", "sort": "co-reactant's ligand exchange", "process": "Steps of this sort occur in a co-reactant's half-cycle of atomic layer deposition. These molecules and this surface are one of many combinations that were calculated for comparison, and need not be a working process.", "equation": "O–Zr(NEtMe)₃* + NH₃ → O–Zr(NH₂)(NEtMe)₂* + HNEtMe", "notation": "A star marks what is bound to the surface. The atoms before a grafted atom count the surface's hydrogens that its ligands have taken, and it may be bonded to more. NEtMe is ethylmethylamido.", "surface": "α-cristobalite SiO₂(101) with 4.9 single silanols per nm², carrying the product of O–H* + Zr(NEtMe)₄ → O–Zr(NEtMe)₃* + HNEtMe. Its Zr atom is bonded to one O and one OH of the face's own", "molecules": ["Zr(NEtMe)₄, tetrakis(ethylmethylamido)zirconium (TEMAZ)", "NH₃, ammonia", "HNEtMe, ethylmethylamine"], "series": [{"series": "on several surfaces: first Zr(NEtMe)₄ binds at X–H and loses NEtMe as HNEtMe; and in this step NH₃ replaces the grafted group's NEtMe with NH₂, releasing HNEtMe", "what_changes": "the surface", "here": "α-cristobalite SiO₂(101) with 4.9 single silanols per nm²"}, {"series": "on α-cristobalite SiO₂(101) with 4.9 single silanols per nm²: first M(NEtMe)₄ binds at O–H and loses NEtMe as HNEtMe; and in this step NH₃ replaces the grafted group's NEtMe with NH₂, releasing HNEtMe", "what_changes": "the central atom M", "here": "Zr"}, {"series": "on α-cristobalite SiO₂(101) with 4.9 single silanols per nm²: first ZrL₄ binds at O–H and loses L as HL; and in this step NH₃ replaces the grafted group's L with NH₂, releasing HL", "what_changes": "the ligand L", "here": "NEtMe"}, {"series": "on α-cristobalite SiO₂(101) with 4.9 single silanols per nm²: first Zr(NEtMe)₄ binds at O–H and loses NEtMe as HNEtMe; and in this step HY replaces the grafted group's NEtMe with Y, releasing HNEtMe", "what_changes": "the molecule HY", "here": "NH₃"}], "method": {"slab": "The slab was cut from the bulk crystal, with two sheets of tetrahedra. Its lowest layers are held at the bulk's places, and their cut bonds are capped with H. Its top was annealed with the learned potential PET-MAD-S 1.6, and r²SCAN+rVV10 then chose among several forms. The cell has r²SCAN+rVV10's own lattice constants. For this record DFT relaxed all but the 40 held atoms of the slab's 148 (ZrSi₃₂C₉H₃₉N₃O₆₄), in a periodic cell of 12.86 by 12.86 Å at 99° (1.63 nm²) that is 27.5 Å high.", "dft": "Plane-wave PAW DFT in our DFT code, with a cutoff of 540 eV (around which the plane waves fade out), the Γ point alone, Gaussian smearing of 0.01 eV and a dipole correction. Each gas is one molecule in a box, at the same cutoff. Structures were converged on r²SCAN+rVV10's own forces, to 0.03 eV/Å unless a doubt says otherwise, by our optimiser, in which a learned potential only chooses the next point. Each energy is then a single point with a search for lower electronic states, magnetic ones included. The values in HSE06-D3(BJ), rev-vdW-DF2, RPBE and ωB97M-V are such single points on r²SCAN+rVV10's structures, and not those methods' own minima or saddles. RPBE has no dispersion term, so can put a state that dispersion binds, as it does a large adsorbed molecule, far too high.", "search": "Paths were searched with the potential PET-MAD (PET-MAD-S 1.6, learned from r²SCAN without spin), with D3(BJ) added. From 9 choices of reacting atoms it relaxed 330 poses with the bonds half made, tried to climb from 42 of them to saddles, and drove the bonds from 20 other starts, and found 27 paths, repeats included. The choices were of these sorts: at the grafted Zr, with the molecule's hydrogen going straight to the NEtMe; at the grafted Zr, with the molecule's proton passed on by an OH bonded to one Si; at the grafted Zr, with the molecule's proton passed on by an OH bonded to one Si and one Zr. A second learned potential made 176 further searches for saddles and relaxed 200 poses of the adsorbed gas. 5 of the lowest paths were then tried in DFT. The record gives one that runs downhill from the gas if there is one, and otherwise the lowest, preferring those without side reactions. Each saddle has a negative curvature in DFT, and was followed down on both sides. A lower path, or another reaction altogether, may exist. Any barrier between the gas and the path's start wasn't searched for in DFT.", "zero_point_terms": "They are harmonic, from the vibrations of 19 atoms at and around the reacting bonds, with all the others held. Each is for r²SCAN+rVV10's own states, and needn't suit a method whose value is between others. None is given for a value whose free molecule isn't wholly among those atoms.", "warnings": "The optimiser's points go through the program's interface for dynamics, which can warn of a trajectory's energy whenever the search jumps to an unrelated structure. A real change of electronic state at a given structure shows against its single point, and is then listed as a doubt."}, "known_errors": ["This sort of step missed our check against measurements. Against 4 measured apparent activation energies, of silanes with silica's OH and of water with Al–CH₃, with zero-point terms added, r²SCAN+rVV10 was off by 0.27 eV on average (31% of their mean size), and too low in 2. On the same structures the error was 0.26 eV (30%) in HSE06-D3(BJ), 0.28 eV (33%) in rev-vdW-DF2, 0.48 eV (56%) in RPBE. Of 5 differences over 0.3 eV between those cases, r²SCAN+rVV10 had the right sign in 3, and was off by 0.45 eV (55%) on average. One reference was measured in supercritical CO₂, and one is our slope through two measured rates. No barrier of a metal precursor, or on a nitride, was checked. As a rough test of energies, one molecule's ligand exchanges in r²SCAN+rVV10 released this share of a whole cycle's measured heat, which includes the film's condensation: 72% for Al₂O₃.", "In 97 random steps of this kind, searched with one potential, a second search with twice the tries found a path more than 0.1 eV lower, or one with no barrier, in 16, where barriers averaged 0.9 eV. Three slower ones hadn't ended, and neither search can find a mechanism that wasn't among its routes.", "On our structures, mostly of non-metals, VASP's single points repeated 133 of r²SCAN+rVV10's barriers to 0.008 eV on average (1% of their mean size), and 159 reaction energies to 0.012 eV (1%). A finer k-mesh moved such values by under 0.01 eV on average (under 1%), and by 0.17 eV at most.", "Energies are electronic ones, extrapolated to no smearing, with no zero-point, thermal or entropy terms and no spin–orbit coupling. They hold for this slab and coverage, and the slab's size wasn't varied for this case."], "doubts": ["Some of these results are doubtful; see the notes after them."], "reacting_bonds": {"site_and_mechanism": "at the grafted Zr, with the molecule's proton passed on by an OH bonded to one Si and one Zr", "bonds_to_form": ["Zr112–N149", "H150–O104", "H108–N115"], "bonds_to_break": ["N149–H150", "O104–H108"], "bonds_free_to_break_or_stay": ["Zr112–N115"]}, "outcome": "Two saddles were found on the path. The path's largest rise is from the adsorbed complex to the products apart.", "values": [{"quantity": "barrier", "definition": "The energy of saddle 1 less that of the adsorbed complex. It's the path's largest rise from a minimum to a later saddle. The path itself starts 0.31 eV above the latter, and no barrier between those two was calculated.", "eV": {"r²SCAN+rVV10": 0.57, "HSE06-D3(BJ)": 0.56, "rev-vdW-DF2": 0.59, "RPBE": 0.4, "ωB97M-V": 0.54}, "agreement": "The slab's 4 methods with dispersion span 0.05 eV, or 9% of r²SCAN+rVV10's value.", "zero_point_term_to_add_eV": {"r²SCAN+rVV10": -0.02}}, {"quantity": "saddle's energy from the gas", "definition": "The energy of saddle 1 less that of the reactants apart. It's negative where the saddle lies below the gas's level.", "eV": {"r²SCAN+rVV10": -0.24, "HSE06-D3(BJ)": -0.2, "rev-vdW-DF2": -0.16, "RPBE": 0.19, "ωB97M-V": -0.16}, "agreement": "The slab's 4 methods with dispersion agree on the sign, and span 0.08 eV, or 33% of r²SCAN+rVV10's value. RPBE, without dispersion, has the opposite sign to r²SCAN+rVV10.", "zero_point_term_to_add_eV": {"r²SCAN+rVV10": 0.04}}, {"quantity": "reverse barrier", "definition": "The energy of saddle 1 less that of intermediate 1. It's the largest such rise on the way back from the path's end.", "eV": {"r²SCAN+rVV10": 0.26, "HSE06-D3(BJ)": 0.3, "rev-vdW-DF2": 0.3, "RPBE": 0.34, "ωB97M-V": 0.31}, "agreement": "The slab's 4 methods with dispersion span 0.05 eV, or 19% of r²SCAN+rVV10's value.", "zero_point_term_to_add_eV": {"r²SCAN+rVV10": -0.13}}, {"quantity": "largest rise", "definition": "Each method's own largest rise from one state to a later one, between the reactants and the products, among the states that it calculated. In r²SCAN+rVV10 it's from the adsorbed complex to the products apart.", "eV": {"r²SCAN+rVV10": 1.42, "HSE06-D3(BJ)": 1.21, "rev-vdW-DF2": 1.28, "RPBE": 0.4, "ωB97M-V": 1.3}, "agreement": "The slab's 4 methods with dispersion span 0.21 eV, or 15% of r²SCAN+rVV10's value."}, {"quantity": "adsorption energy", "definition": "The energy of the adsorbed complex less that of the reactants apart. It's negative where the gas binds, before it reacts. Only places near the reacting sites were searched.", "eV": {"r²SCAN+rVV10": -0.81, "HSE06-D3(BJ)": -0.76, "rev-vdW-DF2": -0.75, "RPBE": -0.21, "ωB97M-V": -0.7}, "agreement": "The slab's 4 methods with dispersion agree on the sign, and span 0.11 eV, or 14% of r²SCAN+rVV10's value. RPBE, without dispersion, has the same sign as r²SCAN+rVV10.", "zero_point_term_to_add_eV": {"r²SCAN+rVV10": 0.06}}, {"quantity": "reaction energy", "definition": "The energy of the products apart less that of the reactants apart. It's negative where the step releases energy. The surface after was relaxed from this path's end, and may not be in its lowest form.", "eV": {"r²SCAN+rVV10": 0.61, "HSE06-D3(BJ)": 0.45, "rev-vdW-DF2": 0.52, "RPBE": -0.32, "ωB97M-V": 0.6}, "agreement": "The slab's 4 methods with dispersion agree on the sign, and span 0.16 eV, or 26% of r²SCAN+rVV10's value. RPBE, without dispersion, has the opposite sign to r²SCAN+rVV10."}, {"quantity": "reaction energy to the lowest product found", "definition": "The same equation's energy, to the lowest product of a separate search over sites and conformers, which a learned potential proposed and DFT relaxed. No path to that product was calculated. This case's series take this value. Its route or site, before it relaxed: at the grafted Zr, with the molecule's hydrogen going straight to the NEtMe. In it Zr112 is bonded to O98, N127, N139, N149 and O104; N149 is bonded to H152, H151 and Zr112.", "eV": {"r²SCAN+rVV10": -0.04, "HSE06-D3(BJ)": -0.06, "rev-vdW-DF2": -0.06, "RPBE": -0.61, "ωB97M-V": -0.02}, "agreement": "The slab's 4 methods with dispersion agree on the sign, and span 0.04 eV. RPBE, without dispersion, has the same sign as r²SCAN+rVV10."}, {"quantity": "reaction energy before anything leaves", "definition": "The energy of the path's end less that of the reactants apart.", "eV": {"r²SCAN+rVV10": -0.3, "HSE06-D3(BJ)": -0.3, "rev-vdW-DF2": -0.25, "RPBE": 0.02, "ωB97M-V": -0.27}, "agreement": "The slab's 4 methods with dispersion agree on the sign, and span 0.05 eV, or 17% of r²SCAN+rVV10's value.", "zero_point_term_to_add_eV": {"r²SCAN+rVV10": 0.11}}, {"quantity": "desorption energy of what leaves", "definition": "The energy of the products apart less that of the path's end. It includes the surface's relaxation afterwards, and no barrier to it was searched for.", "eV": {"r²SCAN+rVV10": 0.9, "HSE06-D3(BJ)": 0.76, "rev-vdW-DF2": 0.77, "RPBE": -0.35, "ωB97M-V": 0.87}, "agreement": "The slab's 4 methods with dispersion agree on the sign, and span 0.14 eV, or 16% of r²SCAN+rVV10's value. RPBE, without dispersion, has the opposite sign to r²SCAN+rVV10."}], "rate_constants": {"about": "log₁₀ of rates in s⁻¹ over one saddle at one site, by harmonic transition-state theory. Each takes its method's energies, and r²SCAN+rVV10's quantum vibrations of the atoms that the zero-point terms cover, with those under 50 cm⁻¹ raised to that. The spread is that of the methods with dispersion. It isn't the whole error, since tunnelling, other paths, anharmonic motion and the other atoms' entropy are left out. None is given where a barrier is too low for the theory, or from a molecule that the method binds by under 3kT. They haven't been checked against measurements, and aren't rates of growth or etching.", "tables": [{"of": "From the gas over saddle 1. It's for a free site and an ideal gas at 1 Torr, and holds while adsorbed molecules mostly desorb again. None is given where they would mostly fill the site. The products lie above this saddle, so the whole step can be far slower.", "rates": [{"celsius": 100, "log10_per_second": {"r²SCAN+rVV10": 4.8, "HSE06-D3(BJ)": 4.2, "rev-vdW-DF2": 3.7, "RPBE": -1.0, "ωB97M-V": 3.7}, "spread_in_decades": 1.1}, {"celsius": 200, "log10_per_second": {"r²SCAN+rVV10": 4.1, "HSE06-D3(BJ)": 3.7, "rev-vdW-DF2": 3.3, "RPBE": -0.5, "ωB97M-V": 3.2}, "spread_in_decades": 0.9}, {"celsius": 300, "log10_per_second": {"r²SCAN+rVV10": 3.7, "HSE06-D3(BJ)": 3.3, "rev-vdW-DF2": 3.0, "RPBE": -0.1, "ωB97M-V": 3.0}, "spread_in_decades": 0.7}, {"celsius": 400, "log10_per_second": {"r²SCAN+rVV10": 3.4, "HSE06-D3(BJ)": 3.1, "rev-vdW-DF2": 2.9, "RPBE": 0.2, "ωB97M-V": 2.8}, "spread_in_decades": 0.6}]}, {"of": "From the adsorbed complex over saddle 1. The molecule can desorb instead, so this doesn't rank gases by how readily they react. The products lie above this saddle, so the whole step can be far slower.", "rates": [{"celsius": 100, "log10_per_second": {"r²SCAN+rVV10": 4.8, "HSE06-D3(BJ)": 5.0, "rev-vdW-DF2": 4.6, "RPBE": 7.2, "ωB97M-V": 5.3}, "spread_in_decades": 0.7}, {"celsius": 200, "log10_per_second": {"r²SCAN+rVV10": 6.4, "HSE06-D3(BJ)": 6.5, "rev-vdW-DF2": 6.2, "RPBE": 8.2, "ωB97M-V": 6.8}, "spread_in_decades": 0.6}, {"celsius": 300, "log10_per_second": {"r²SCAN+rVV10": 7.4, "HSE06-D3(BJ)": 7.6, "rev-vdW-DF2": 7.3, "RPBE": 9.0, "ωB97M-V": 7.7}, "spread_in_decades": 0.4}, {"celsius": 400, "log10_per_second": {"r²SCAN+rVV10": 8.2, "HSE06-D3(BJ)": 8.3, "rev-vdW-DF2": 8.1, "RPBE": null, "ωB97M-V": 8.4}, "spread_in_decades": 0.3}]}, {"of": "Backwards from intermediate 1 over saddle 1. The molecule can desorb instead, so this doesn't rank gases by how readily they react.", "rates": [{"celsius": 100, "log10_per_second": {"r²SCAN+rVV10": 11.1, "HSE06-D3(BJ)": 10.5, "rev-vdW-DF2": 10.4, "RPBE": null, "ωB97M-V": 10.3}, "spread_in_decades": 0.8}, {"celsius": 200, "log10_per_second": {"r²SCAN+rVV10": 11.5, "HSE06-D3(BJ)": 11.0, "rev-vdW-DF2": 11.0, "RPBE": null, "ωB97M-V": 10.9}, "spread_in_decades": 0.6}, {"celsius": 300, "log10_per_second": {"r²SCAN+rVV10": 11.8, "HSE06-D3(BJ)": 11.4, "rev-vdW-DF2": 11.4, "RPBE": null, "ωB97M-V": 11.3}, "spread_in_decades": 0.5}, {"celsius": 400, "log10_per_second": {"r²SCAN+rVV10": 12.0, "HSE06-D3(BJ)": 11.7, "rev-vdW-DF2": 11.7, "RPBE": null, "ωB97M-V": 11.6}, "spread_in_decades": 0.4}]}]}, "states": {"about": "All of these are r²SCAN+rVV10's, unless a key names another method. An atom's number is its place in the cell, and a bonded neighbour is any atom within about 1.3 times the sum of the covalent radii, which at a saddle can be a mere contact. Energies count from the surface before the step, with any arriving gas far away. An imaginary wavenumber is from DFT's curvature along a direction that the optimiser's model gave, so its size is a lower limit. Stiff vibrations are the harmonic ones above 1300 cm⁻¹, of the atoms around the reacting bonds alone. A slab's gap and edges are those of the whole thin slab at its k-points, surface states and underside included, so they aren't the material's own. Where a molecule has no bound empty level, its LUMO is a state of its box. The dipole is the whole cell's, and is positive where its positive end is on top.", "in_order": [{"state": "the surface before the step", "is": "a minimum", "lengths_Å": {"H108–N115": 3.9, "O104–H108": 0.96, "Zr112–N115": 2.14}, "bonded_neighbours_Å": {"O104": "H108 0.96, Si81 1.65, Zr112 2.56", "H108": "O104 0.96", "Zr112": "O98 2.01, O104 2.56, N127 2.05, N139 2.05, N115 2.14", "N115": "C116 1.46, C114 1.48, Zr112 2.14"}, "bader_charges_e": {"O104": -1.46, "H108": 0.63, "Zr112": 2.47, "N115": -1.25}, "gap_eV": {"r²SCAN+rVV10": 3.59, "HSE06-D3(BJ)": 4.37}, "band_edges_from_the_vacuum_eV": {"r²SCAN+rVV10": {"highest_filled": -4.75, "lowest_empty": -1.17}, "HSE06-D3(BJ)": {"highest_filled": -5.37, "lowest_empty": -1.0}}, "dipole_e_Å": 0.33}, {"state": "the arriving gas", "is": "a molecule of NH₃", "lengths_Å": {"N149–H150": 1.01}, "stiff_vibrations_per_cm": [1670, 1671, 3475, 3592, 3594], "bonded_neighbours_Å": {"N149": "H152 1.01, H150 1.01, H151 1.01", "H150": "N149 1.01"}, "bader_charges_e": {"N149": -1.05, "H150": 0.35}, "homo_lumo_gap_eV": {"r²SCAN+rVV10": 6.23, "HSE06-D3(BJ)": 6.76}}, {"state": "the adsorbed complex", "is": "a minimum off the path, the lowest that was found with the gas whole, which may lie at another site", "energy_eV": -0.81, "lengths_Å": {"N149–H150": 1.01, "N149–H108": 1.41, "N149–O104": 2.52}, "bonded_neighbours_Å": {"O104": "H108 1.11, Si81 1.62, Zr112 2.40", "H108": "O104 1.11", "N149": "H150 1.01, H152 1.01, H151 1.02", "H150": "N149 1.01"}, "bader_charges_e": {"O104": -1.53, "H108": 0.62, "N149": -1.1, "H150": 0.39, "sum over the atoms from the gas": 0.13}, "gap_eV": {"r²SCAN+rVV10": 3.53, "HSE06-D3(BJ)": 4.21}, "dipole_e_Å": 0.55}, {"state": "the path's start", "is": "a minimum", "energy_eV": -0.5, "lengths_Å": {"Zr112–N149": 2.43, "H150–O104": 2.12, "H108–N115": 1.7, "N149–H150": 1.02, "O104–H108": 1.01, "Zr112–N115": 2.12}, "other_bonds_since_the_reactants": "O104–Zr112 parted"}, {"state": "saddle 1", "is": "a saddle", "energy_eV": -0.24, "lengths_Å": {"Zr112–N149": 2.4, "H150–O104": 1.98, "H108–N115": 1.41, "N149–H150": 1.02, "O104–H108": 1.12, "Zr112–N115": 2.22}, "angles_deg": {"H150–N149–Zr112": 108, "N115–Zr112–N149": 74, "N149–H150–O104": 142, "H108–O104–H150": 75, "O104–H108–N115": 179, "Zr112–N115–H108": 101}, "imaginary_wavenumber_per_cm": 207, "bonded_neighbours_Å": {"O104": "H108 1.12, Si81 1.59", "H108": "O104 1.12", "Zr112": "O98 1.97, N139 2.07, N127 2.09, N115 2.22, N149 2.40", "N115": "C116 1.47, C114 1.47, Zr112 2.22", "N149": "H151 1.01, H152 1.02, H150 1.02, Zr112 2.40", "H150": "N149 1.02"}, "bader_charges_e": {"O104": -1.53, "H108": 0.59, "Zr112": 2.48, "N115": -1.22, "N149": -1.15, "H150": 0.46}, "gap_eV": {"r²SCAN+rVV10": 3.51, "HSE06-D3(BJ)": 4.29}, "dipole_e_Å": 0.62, "other_bonds_since_the_reactants": "O104–Zr112 parted"}, {"state": "intermediate 1", "is": "a minimum", "energy_eV": -0.49, "lengths_Å": {"Zr112–N149": 2.33, "H150–O104": 1.65, "H108–N115": 1.05, "N149–H150": 1.05, "O104–H108": 1.64, "Zr112–N115": 2.37}, "bonded_neighbours_Å": {"O104": "Si81 1.56", "H108": "N115 1.05", "Zr112": "O98 1.99, N139 2.05, N127 2.05, N149 2.33, N115 2.37, C138 2.85", "N115": "H108 1.05, C116 1.47, C114 1.48, Zr112 2.37", "N149": "H151 1.01, H152 1.02, H150 1.05, Zr112 2.33", "H150": "N149 1.05"}, "bader_charges_e": {"O104": -1.59, "H108": 0.49, "Zr112": 2.47, "N115": -1.18, "N149": -1.23, "H150": 0.51}, "gap_eV": {"r²SCAN+rVV10": 3.64, "HSE06-D3(BJ)": 4.31}, "dipole_e_Å": 0.94, "other_bonds_since_the_reactants": "O104–Zr112 parted"}, {"state": "saddle 2", "is": "a saddle", "energy_eV": -0.29, "lengths_Å": {"Zr112–N149": 2.19, "H150–O104": 1.12, "H108–N115": 1.02, "N149–H150": 1.42, "O104–H108": 1.97, "Zr112–N115": 2.43}, "angles_deg": {"H150–N149–Zr112": 102, "N115–Zr112–N149": 72, "N149–H150–O104": 166, "H108–O104–H150": 71, "O104–H108–N115": 151, "Zr112–N115–H108": 103}, "imaginary_wavenumber_per_cm": 287, "bonded_neighbours_Å": {"O104": "H150 1.12, Si81 1.59", "H108": "N115 1.02", "Zr112": "O98 2.02, N139 2.05, N127 2.08, N149 2.19, N115 2.43, C138 2.84", "N115": "H108 1.02, C116 1.47, C114 1.48, Zr112 2.43", "N149": "H151 1.02, H152 1.02, Zr112 2.19", "H150": "O104 1.12"}, "bader_charges_e": {"O104": -1.54, "H108": 0.43, "Zr112": 2.46, "N115": -1.13, "N149": -1.3, "H150": 0.6}, "gap_eV": {"r²SCAN+rVV10": 3.51, "HSE06-D3(BJ)": 4.2}, "dipole_e_Å": 0.73, "other_bonds_since_the_reactants": "O104–Zr112 parted"}, {"state": "the path's end", "is": "a minimum", "energy_eV": -0.3, "lengths_Å": {"Zr112–N149": 2.16, "H150–O104": 1.04, "H108–N115": 1.02, "N149–H150": 1.6, "O104–H108": 2.06, "Zr112–N115": 2.44}, "bonded_neighbours_Å": {"O104": "H150 1.04, Si81 1.60", "H108": "N115 1.02", "Zr112": "O98 2.03, N139 2.05, N127 2.08, N149 2.16, N115 2.44, C138 2.85", "N115": "H108 1.02, C116 1.47, C114 1.48, Zr112 2.44", "N149": "H151 1.02, H152 1.02, Zr112 2.16", "H150": "O104 1.04"}, "bader_charges_e": {"O104": -1.53, "H108": 0.41, "Zr112": 2.46, "N115": -1.11, "N149": -1.31, "H150": 0.62}, "gap_eV": {"r²SCAN+rVV10": 3.42, "HSE06-D3(BJ)": 4.14}, "dipole_e_Å": 0.67, "other_bonds_since_the_reactants": "O104–Zr112 parted"}, {"state": "the surface after the step", "is": "a minimum", "lengths_Å": {"Zr112–N149": 2.07, "H150–O104": 0.99, "N149–H150": 1.83}, "stiff_vibrations_per_cm": [1548, 3252, 3438, 3569], "bonded_neighbours_Å": {"O104": "H150 0.99, Si81 1.60", "Zr112": "O98 2.00, N139 2.03, N127 2.04, N149 2.07, C138 2.86", "N149": "H151 1.01, H152 1.02, Zr112 2.07", "H150": "O104 0.99"}, "bader_charges_e": {"O104": -1.51, "Zr112": 2.45, "N149": -1.37, "H150": 0.63}, "gap_eV": {"r²SCAN+rVV10": 3.61, "HSE06-D3(BJ)": 4.52}, "band_edges_from_the_vacuum_eV": {"r²SCAN+rVV10": {"highest_filled": -4.87, "lowest_empty": -1.26}, "HSE06-D3(BJ)": {"highest_filled": -5.48, "lowest_empty": -0.96}}, "dipole_e_Å": 0.42, "other_bonds_since_the_reactants": "O104–Zr112 parted"}, {"state": "the leaving gas", "is": "a molecule of C₃H₉N", "lengths_Å": {"H108–N115": 1.01}, "bonded_neighbours_Å": {"H108": "N115 1.01", "N115": "H108 1.01, C116 1.45, C114 1.45"}, "bader_charges_e": {"H108": 0.33, "N115": -1.03}, "homo_lumo_gap_eV": {"r²SCAN+rVV10": 5.15, "HSE06-D3(BJ)": 5.6}}]}, "structures": {"about": "Positions in Å of the reacting groups and the atoms that hold them, with the vacuum along +z. The slab is periodic in its plane, so two bonded atoms may be printed a cell apart. The minima and saddles are r²SCAN+rVV10's.", "the path's start": "Si81 5.10 12.27 12.77; O98 1.24 11.30 13.85; O104 4.99 11.45 14.15; H108 4.47 11.80 14.94; Zr112 1.78 11.45 15.76; C113 5.56 11.44 17.45; C114 4.10 11.89 17.49; N115 3.59 12.44 16.24; C116 4.09 13.78 15.95; H117 6.22 12.28 17.21; H118 5.72 10.67 16.68; H119 5.87 11.04 18.41; H120 3.48 11.02 17.78; H121 3.97 12.62 18.30; H122 4.05 14.43 16.83; H123 3.50 14.24 15.16; H124 5.14 13.77 15.61; N127 0.71 13.19 16.36; C138 0.20 8.93 16.28; N139 0.77 10.10 16.93; N149 3.20 9.52 15.36; H150 3.98 9.68 14.72; H151 3.61 9.10 16.20; H152 2.66 8.77 14.94", "saddle 1": "Si81 5.07 12.27 12.83; O98 1.29 11.33 13.81; O104 4.92 11.51 14.21; H108 4.31 11.79 15.10; Zr112 1.63 11.06 15.74; C113 5.71 11.56 17.29; C114 4.20 11.75 17.45; N115 3.52 12.14 16.21; C116 3.56 13.59 16.01; H117 6.18 12.47 16.92; H118 5.94 10.76 16.58; H119 6.16 11.31 18.26; H120 3.76 10.82 17.83; H121 4.01 12.50 18.23; H122 2.89 14.14 16.69; H123 3.29 13.83 14.98; H124 4.57 13.98 16.15; N127 0.50 12.56 16.66; C138 -0.69 9.31 15.67; N139 0.66 9.30 16.22; N149 3.38 9.45 15.47; H150 4.05 9.83 14.79; H151 3.96 9.17 16.26; H152 3.02 8.59 15.08", "saddle 2": "Si81 5.05 12.30 12.86; O98 1.30 11.41 13.82; O104 4.94 11.70 14.33; H108 4.08 12.30 16.00; Zr112 1.69 10.81 15.71; C113 4.97 12.56 18.38; C114 3.57 12.13 17.98; N115 3.25 12.45 16.57; C116 2.87 13.86 16.40; H117 5.11 13.63 18.27; H118 5.72 12.05 17.77; H119 5.16 12.31 19.43; H120 3.46 11.05 18.13; H121 2.81 12.61 18.60; H122 1.85 14.01 16.74; H123 2.94 14.13 15.35; H124 3.54 14.53 16.96; N127 0.33 11.63 17.05; C138 -0.37 8.87 15.40; N139 1.03 8.87 15.78; N149 3.70 9.94 15.62; H150 4.38 10.84 14.77; H151 4.34 9.89 16.40; H152 3.76 9.03 15.17", "the path's end": "Si81 5.05 12.31 12.84; O98 1.30 11.40 13.82; O104 4.97 11.72 14.32; H108 4.07 12.25 16.10; Zr112 1.66 10.78 15.72; C113 4.86 12.55 18.52; C114 3.48 12.11 18.06; N115 3.22 12.42 16.63; C116 2.86 13.83 16.43; H117 5.00 13.62 18.41; H118 5.64 12.04 17.95; H119 5.00 12.30 19.58; H120 3.37 11.03 18.20; H121 2.69 12.59 18.64; H122 1.83 14.00 16.75; H123 2.95 14.08 15.38; H124 3.52 14.51 16.99; N127 0.29 11.63 17.03; C138 -0.43 8.86 15.39; N139 0.98 8.85 15.78; N149 3.64 9.92 15.67; H150 4.42 10.92 14.69; H151 4.33 9.93 16.41; H152 3.72 9.00 15.24"}, "notes_on_the_results": {"doubts": ["Another proposed path, which might be lower, came to nothing in DFT. Its hardest step came after the ligand was freed.", "This path's product lies 0.6 eV above the lowest that was found in r²SCAN+rVV10, so the rise to it is this path's alone, and the step's may be far lower."]}, "run_times": ["search for the lowest product with the learned potential PET-MAD and D3(BJ), 2 runs (152 to 161 atoms): 761 to 814 s each on 16 vCPUs (AMD EPYC).", "first guesses at the step's saddles with the learned potential PET-MAD and D3(BJ), 2 runs (152 to 161 atoms): 619 to 720 s each on 16 vCPUs (AMD EPYC).", "relaxations with a learned potential, and not DFT, 3 runs (139 to 152 atoms): 47 to 78 s each on one shared H100.", "checks of the proposed structures with the learned potential PET-MAD and D3(BJ), 3 runs (152 to 161 atoms): 82 to 630 s each on 8 vCPUs (AMD EPYC).", "r²SCAN+rVV10 relaxation in our DFT code, with the learned potential PET-MAD choosing the steps, 16 runs (112 to 152 atoms): 32 to 129 s each on 16 vCPUs (AMD EPYC, Intel Xeon).", "r²SCAN+rVV10 single point in our DFT code, with a search for lower electronic states, 21 runs (112 to 152 atoms): 43 to 410 s each on 16 vCPUs (AMD EPYC, Intel Xeon, Intel Xeon 6975P-C).", "r²SCAN+rVV10 relaxation of a molecule in our DFT code, with the learned potential PET-MAD choosing the steps (49 atoms): 73 s on 16 vCPUs (AMD EPYC).", "r²SCAN+rVV10 single point of a molecule in our DFT code, with a search for lower electronic states (49 atoms): 75 s on 16 vCPUs (AMD EPYC).", "search for the step's paths with the learned potential PET-MAD and D3(BJ) (152 atoms): 10,900 s on 16 vCPUs (AMD EPYC).", "searches for saddles and their ends with a learned potential, and not DFT, 3 runs (152 atoms): 41 to 601 s each on one shared H100.", "turning groups about their bonds, with no energies: 4 s on 4 vCPUs (AMD EPYC).", "r²SCAN+rVV10 relaxation of a molecule in our DFT code, with the learned potential PET-MAD choosing the steps, 3 runs (4 to 13 atoms): 14 to 64 s each on 8 vCPUs (AMD EPYC, Intel Xeon).", "r²SCAN+rVV10 single point of a molecule in our DFT code, with a search for lower electronic states, 3 runs (4 to 13 atoms): 18 to 34 s each on 8 vCPUs (AMD EPYC).", "r²SCAN+rVV10 search for saddles and their ends in our DFT code, with the learned potential PET-MAD choosing the steps (152 atoms): 5,797 s on 16 vCPUs (Intel Xeon).", "rev-vdW-DF2 single point in our DFT code, with a search for lower electronic states, 3 runs (139 to 152 atoms): 53 to 95 s each on 16 vCPUs (AMD EPYC, Intel Xeon 6975P-C).", "RPBE single point in our DFT code, with a search for lower electronic states, 3 runs (139 to 152 atoms): 37 to 41 s each on 16 vCPUs (AMD EPYC, Intel Xeon).", "HSE06-D3(BJ) single point in our DFT code, with a search for lower electronic states, 2 runs (139 to 152 atoms): 15 to 16 s each on one H100.", "ωB97M-V single point in our DFT code, with a search for lower electronic states, 2 runs (139 to 152 atoms): 29 to 34 s each on one H100.", "rev-vdW-DF2 single point of a molecule in our DFT code, with a search for lower electronic states, 2 runs (4 to 13 atoms): 10 to 35 s each on 8 vCPUs (AMD EPYC, Intel Xeon).", "RPBE single point of a molecule in our DFT code, with a search for lower electronic states, 2 runs (4 to 13 atoms): 6 to 21 s each on 8 vCPUs (AMD EPYC, Intel Xeon).", "HSE06-D3(BJ) single point of a molecule in our DFT code, with a search for lower electronic states, 2 runs (4 to 13 atoms): 11 to 49 s each on 8 vCPUs (AMD EPYC, Intel Xeon).", "ωB97M-V single point of a molecule in our DFT code, with a search for lower electronic states, 2 runs (4 to 13 atoms): 31 to 121 s each on 8 vCPUs (AMD EPYC, Intel Xeon).", "HSE06-D3(BJ) single point in our DFT code, with a search for lower electronic states (148 atoms): 15 s on one H200.", "ωB97M-V single point in our DFT code, with a search for lower electronic states (148 atoms): 27 s on one H200.", "rev-vdW-DF2 single points on 5 structures in our DFT code, with a search for lower electronic states (152 atoms): 666 s on 16 vCPUs (Intel Xeon).", "RPBE single points on 5 structures in our DFT code, with a search for lower electronic states (152 atoms): 328 s on 16 vCPUs (Intel Xeon).", "HSE06-D3(BJ) single points on 5 structures in our DFT code, with a search for lower electronic states (152 atoms): 73 s on one H100.", "ωB97M-V single points on 5 structures in our DFT code, with a search for lower electronic states (152 atoms): 293 s on one H100.", "r²SCAN+rVV10 force constants by finite differences in our DFT code, 7 runs (139 to 152 atoms): 875 to 2,472 s each on 16 vCPUs (Intel Xeon).", "r²SCAN+rVV10 force constants by finite differences in our DFT code, 2 runs (4 to 13 atoms): 44 to 338 s each on 8 vCPUs (AMD EPYC, Intel Xeon)."]}